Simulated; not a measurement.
{"formula": "Cu14GaSi", "space_group": "Amm2", "property": "orbital make-up of the electronic states", "method": {"name": "r²SCAN, with Löwdin's projections of the states", "program": "our DFT code", "known_error": "In our tests on 61 crystals, our DFT code and VASP agreed within 0.05 eV on a centre and 1 point on a share nine times in ten, but another choice of orbitals often changes a share by 10 to 60% of itself, and typically moves a centre by 0.1 eV, or by 0.3 for an early metal's d and 0.7 for a metal's p."}, "notes": ["Our DFT code projects the states on free atoms' orbitals, made orthogonal by Löwdin's method, and our own script averages over energy, so counts and shares are approximate.", "A shell's centre is the mean energy of the middle 80% of its filled states, over all its element's atoms, and its marks are the means around their 10% and 90% points. Its count includes its share of the bonds, so a formally empty shell has one too.", "Energies are from the Fermi level, and states are counted down to −12 eV, or −17 for Ga 4s, Ga 4p and Si 3p. A shell may have gaps between its marks, so its centre is a mean and needn't be a level. Weight in a distant band can pull a mark far out, and the centre too.", "Densities of states are of both spins, and are converged to about 5%, except beside narrow peaks and in dips. Those at the Fermi level are averaged over about 0.1 eV, so beside a steep edge they take in its tail."], "caution": "Some of these results are doubtful; see the notes after them.", "structure": {"cell": {"a": 8.264, "b": 5.188, "c": 8.73}, "sites": [["Cu", "2a", 0, 0, 0], ["Cu", "2a", 0, 0, 0.4997], ["Cu", "4c", 0.2447, 0, 0.6713], ["Cu", "4c", 0.2501, 0, 0.1719], ["Cu", "4d", 0, 0.2485, 0.2502], ["Cu", "4e", 0.5, 0.2486, 0.5919], ["Cu", "8f", 0.2495, 0.2478, 0.4214], ["Ga", "2b", 0.5, 0, 0.8413], ["Si", "2b", 0.5, 0, 0.3419]], "relaxed_in": "r²SCAN", "starting_structure": "a calculated one from the Alexandria database"}, "values": {"filled_shells": {"Cu 3d": {"electrons_per_atom": 9.8, "centre_eV": -3.18, "lower_mark_eV": -4.7, "upper_mark_eV": -1.9}, "Ga 4s": {"electrons_per_atom": 1.3, "centre_eV": -7.54, "lower_mark_eV": -11.4, "upper_mark_eV": -1.4}, "Ga 4p": {"electrons_per_atom": 2.8, "centre_eV": -4.71, "lower_mark_eV": -9.1, "upper_mark_eV": -0.8}, "Si 3p": {"electrons_per_atom": 3.3, "centre_eV": -4.8, "lower_mark_eV": -8.4, "upper_mark_eV": -0.8}}, "states_at_the_fermi_level_per_eV_per_atom": 0.32, "mean_states_per_eV_per_atom_in_ranges_from_the_fermi_level": {"−1.5 to 0 eV": 0.37, "−0.3 to 0 eV": 0.33, "0 to 0.3 eV": 0.28, "0 to 1.5 eV": 0.25}, "shares_at_the_fermi_level_percent": {"Cu 3d": 29, "Si 3p": 7, "Ga 4p": 7, "Ga 4s": 2, "the rest": 55}, "states_at_the_fermi_level_per_eV_per_atom_of_its_element": {"Cu 3d": 0.1, "Ga 4s": 0.12, "Ga 4p": 0.33, "Si 3p": 0.37}}, "ground_state": {"method": "r²SCAN", "program": "our DFT code", "energy_above_hull_meV_per_atom": 42, "magnetic_order": "none"}, "notes_on_the_results": {"notes": ["Within 1.5 eV of the Fermi level the density of states, per eV and atom and averaged over about 0.1 eV, is highest (0.60) at the lower end of that range. Within 1.5 eV of the Fermi level it is lowest (0.22) at the upper end of that range.", "The rest of the states lies in shells that aren't named, such as most elements' outer s, or in no orbital, as between the atoms. At the Fermi level it is so large that the named shells are a poor description. Most metals' empty p shells aren't projected on, so their neighbours' counts and shares take in part of that weight."]}, "run_times": {"this_property": ["Our DFT code, r²SCAN single point with density of states (16 atoms, 320 k-points, 1,800-point k-mesh for the density of states): 2.8 min on 16 vCPUs (Intel Xeon)."]}}